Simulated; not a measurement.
{"formula": "Rb(HF)(H2PO4)", "space_group": "Pna2_1", "property": "elastic stiffness", "method": {"name": "r²SCAN, from the stresses under strains of about 1% with the atoms relaxed, at 0 K", "program": "dft", "known_error": "In our tests of r²SCAN on semiconductors and insulators without moments, the bulk modulus was typically 6% from the measured one (167 crystals), and the shear modulus 4%, mostly too high (57)."}, "notes": ["The constants are the independent ones, in Voigt's notation, with x along a and y in the plane of a and b.", "The first three moduli are a polycrystal's, as Hill's means of Reuss's and Voigt's bounds, and they give the sound speeds and the Debye temperature. The hydrostatic bulk modulus is a single crystal's, in the limit of zero pressure. The minimum conductivity is Cahill's estimate of what vibrations alone would carry in the same solid fully disordered, at high temperature, and isn't the crystal's.", "An elastically stable crystal can still have unstable vibrations.", "The remaining notes are on the crystal's structure and ground state.", "The gap in r²SCAN is typically 20 to 30% too narrow, by our tests."], "values": {"bulk_modulus_GPa": 26.1, "shear_modulus_GPa": 7.7, "young_modulus_GPa": 21.1, "poisson_ratio": 0.37, "elastically_stable": true, "elastic_constants_GPa": {"C11": 48.8, "C12": 26.9, "C13": 13.6, "C22": 41.4, "C23": 18.7, "C33": 33.3, "C44": 7.2, "C55": 8.6, "C66": 4.2}, "density_g_per_cm3": 2.69, "hydrostatic_bulk_modulus_GPa": 25.3, "bulk_modulus_bounds_GPa": [25.3, 26.9], "shear_modulus_bounds_GPa": [7.1, 8.3], "universal_anisotropy_index": 0.87, "bulk_over_shear_modulus": 3.39, "young_moduli_along_x_y_z_GPa": [31.2, 22.3, 24.8], "linear_compressibilities_along_x_y_z_per_TPa": [10.2, 7.84, 21.5], "longitudinal_sound_speed_km_per_s": 3.68, "transverse_sound_speed_km_per_s": 1.69, "mean_sound_speed_km_per_s": 1.91, "debye_temperature_K": 245, "minimum_lattice_thermal_conductivity_W_per_m_K": 0.73}, "structure": {"cell": {"a": 9.032, "b": 4.628, "c": 11.954}, "sites": [["Rb", "4a", 0.1544, 0.1307, 0], ["H", "4a", 0.1025, 0.8644, 0.2923], ["H", "4a", 0.1027, 0.2493, 0.595], ["H", "4a", 0.214, 0.6801, 0.7909], ["P", "4a", 0.0222, 0.4221, 0.2552], ["O", "4a", 0.0249, 0.4695, 0.6421], ["O", "4a", 0.0988, 0.6645, 0.3273], ["O", "4a", 0.1135, 0.673, 0.8292], ["O", "4a", 0.1287, 0.1684, 0.2474], ["F", "4a", 0.1579, 0.0996, 0.5492]], "relaxed_in": "r²SCAN", "starting_structure": "a measured one from the Crystallography Open Database"}, "ground_state": {"method": "r²SCAN", "program": "dft", "energy_above_hull_meV_per_atom": 0, "magnetic_order": "none"}, "run_times": {"this_property": ["r²SCAN relaxation in a fixed cell for the elastic constants, 7 runs (40 atoms, 40 k-points): from 31 s (4 steps) to 52 s (8 steps) on 16 vCPUs (AMD EPYC), summing to 5.3 min."]}}